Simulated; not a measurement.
{"formula": "Ba4FePu3O12", "space_group": "P-1", "property": "relaxed structure and formation energy", "method": {"name": "r²SCAN+U (U = 2.5 eV on Fe)", "program": "dft", "known_error": "On oxides and halides with a U in our tests, it missed measured formation enthalpies by 0.03 eV per atom and volumes by 1% on average."}, "notes": ["A learned potential took the relaxation's first steps, and DFT finished it. No distortion of lower symmetry was looked for, except any that an order of spins or orbitals brings, so the crystal may be unstable against one.", "The values with spin–orbit coupling rest on a further run, with no atom moved and the spins started along c. All the others leave it out. With Pa to Cm we haven't tested the coupling's effect on the formation energy against measurement, and it can differ much between functionals and between programs.", "The hull is built from a list of measured and predicted phases of these elements, in the same method. Most of those were relaxed by a learned potential and then loosely by DFT, which in a few left the potential's cell as it was.", "The energies of the metals with a U, and of O₂, F₂ and Cl₂, each have a shift that is fitted to measured formation enthalpies.", "The density takes Pu's mass number as 244.", "A label such as Ba1 counts that element's sites, in the structure's order.", "The crystal's structure is within 0.1 Å of space group C2/m.", "The formation energy is relative to bcc Ba, Fe's fitted energy, distorted δ-Pu (not its usual form, antiferromagnetic in r²SCAN, unlike the real metal) and O₂'s fitted energy.", "Our list of phases has no other structure of this formula, so none was compared.", "A partly filled 5f shell has several states in r²SCAN, and a calculation can end in one that is up to 0.1 eV per atom above the lowest, with another gap and another ranking of the magnetic orders. An order of the 5f electrons can distort a crystal far more here than it really does: in our tests it strained a cubic one by 3.5%.", "The moments on plutonium are the spins alone, without the orbital moment, which opposes the spin and is usually as large or larger. The real moments on plutonium, and their order, may be quite different, or they may vanish.", "Plutonium has no stable isotope, so this crystal is radioactive.", "With spin–orbit coupling a gap in r²SCAN+U is usually too narrow, so it needn't be nearer the real one than the gap without.", "r²SCAN+U can choose the wrong magnetic order, or give one to a crystal that really has none."], "caution": "Some of these results are doubtful; see the notes after them.", "values": {"formation_energy_eV_per_atom": -3.119, "energy_above_hull_meV_per_atom": 46, "band_gap_eV": 0.68, "density_g_per_cm3": 7.96, "volume_Å3_per_atom": 15.96, "magnetic_order": "ferromagnetic", "kind_of_order_is_decided_in_this_method": true, "net_moment_μB_per_formula_unit": 14.0, "formation_energy_with_spin_orbit_eV_per_atom": -3.163, "band_gap_with_spin_orbit_eV": 0.57, "dimensions_of_bonding": 3, "is_polar": false, "nearest_neighbours_Å": {"Pu–O": 2.05, "Fe–O": 2.06, "Ba–O": 2.78}, "neighbours": {"Ba1, Ba2, Ba3 and Ba4": "12 O at 2.78 to 3.39 Å [BaO₁₂ cuboctahedron]", "Fe": "6 O (2 at 2.06, 2 at 2.30 and 2 at 2.31 Å) [FeO₆ octahedron, uneven bonds]", "Pu1 and Pu3": "6 O at 2.05 to 2.17 Å [PuO₆ octahedron]", "Pu2": "6 O at 2.21 Å [PuO₆ octahedron]", "O1 and O2": "1 Pu at 2.05 to 2.21 Å, 1 Fe at 2.06 to 2.30 Å and 4 Ba (2 at 2.83 to 2.90 and 2 at 3.26 to 3.28 Å)", "O3": "2 Pu at 2.17 and 2.21 Å (179° apart) and 4 Ba (2 at 3.00, 1 at 3.03 and 1 at 3.05 Å)", "O4 and O6": "2 Pu at 2.15 to 2.21 Å (158 to 161° apart) and 4 Ba (2 at 2.78 to 2.81 and 2 at 3.30 to 3.39 Å)", "O5": "1 Pu at 2.06 Å, 1 Fe at 2.31 Å and 4 Ba (1 at 3.00 and 3 at 3.03 Å)"}, "shortest_distances_of_other_pairs_Å": {"Ba–Fe": 3.72, "Ba–Pu": 3.72}, "lowest_mixture_of_other_formulas": [{"formula": "BaPuO3", "space_group": "Pnma", "share_of_atoms": 0.5, "formation_energy_eV_per_atom": -3.429, "structure_is_from": "the Materials Project"}, {"formula": "Ba2FePuO6", "space_group": "Fm-3m", "share_of_atoms": 0.5, "formation_energy_eV_per_atom": -2.902, "structure_is_by_analogy": true}], "energy_above_that_mixture_meV_per_atom": 46}, "structure": {"cell": {"a": 7.447, "b": 7.448, "c": 7.457, "alpha": 109.48, "beta": 110.69, "gamma": 108.01}, "sites": [["Ba", "1a", 0, 0, 0], ["Ba", "1e", 0.5, 0.5, 0], ["Ba", "1f", 0.5, 0, 0.5], ["Ba", "1g", 0, 0.5, 0.5], ["Fe", "1b", 0, 0, 0.5], ["Pu", "1c", 0, 0.5, 0], ["Pu", "1d", 0.5, 0, 0], ["Pu", "1h", 0.5, 0.5, 0.5], ["O", "2i", 0.0355, 0.2631, 0.8014], ["O", "2i", 0.2419, 0.9702, 0.7104], ["O", "2i", 0.2476, 0.7449, 0.9966], ["O", "2i", 0.2518, 0.5508, 0.2987], ["O", "2i", 0.2627, 0.2659, 0.4998], ["O", "2i", 0.4562, 0.2527, 0.2103]], "relaxed_in": "r²SCAN+U (U = 2.5 eV on Fe)", "before_relaxation": {"source": "a calculated one from the Alexandria database", "space_group": "Im-3m", "cell": {"a": 8.631}, "sites": [["Ba", "8c", 0.25, 0.25, 0.25], ["Fe", "2a", 0, 0, 0], ["Pu", "6b", 0, 0.5, 0.5], ["O", "12d", 0.25, 0, 0.5], ["O", "12e", 0.2448, 0, 0]]}}, "notes_on_the_results": {"notes": ["The crystal's relaxation began in space group Im-3m with 20 atoms in the primitive cell, and didn't keep that symmetry.", "Through its 12 O, each Ba shares faces with 6 Ba, 2 Fe and 6 Pu, and corners with 12 Ba. Through its 6 O, Fe shares faces with 8 Ba, and corners with 6 Pu. Through its 6 O, each Pu shares faces with 8 Ba, and corners with 2 Fe and 4 Pu (Pu–O–Pu 158 to 179°).", "Occupations of the d shells' natural orbitals, out of 1 for each spin, with U = 2.5 eV on Fe: Fe, majority 1.00 × 3, 0.98, 0.97 and minority 0.98, 0.14, 0.06, 0.04 × 2.", "The electrons with a U may settle in several states, and this is the lowest that a search found in this cell. The orbitals with a U have less symmetry than the starting structure, and the atoms were free to follow.", "Whether the band gap is direct is left open, since the calculated cell is nearly 2 copies of a smaller one, whose bands it folds together. r²SCAN puts the filled 5f levels of plutonium too high and the empty ones too low, so the real gap may be much wider than r²SCAN's, as it was by 1.5 to 2 eV in our tests of three dioxides.", "Spin–orbit coupling changes the gap by at most a third, and on average narrows the direct gaps by under a third of the least one, so the bands are taken not to be inverted by it."]}, "run_times": {"relaxation_and_ground_state": ["The learned potential PET-OMat, first guess at the structure, which DFT may not use (20 atoms): 10 s on 4 vCPUs (AMD EPYC).", "r²SCAN+U single point, 5 runs (20 atoms, 3×3×3 k-mesh, spin-polarised): 42 s to 13 min each on 4 vCPUs (Intel Xeon), summing to 29 min.", "r²SCAN+U single point, 73 runs (spin-polarised): from 53 s (20 atoms, 4×4×4 k-mesh, light settings) to 59 min (40 atoms, 32 k-points, light settings) on 16 vCPUs, summing to 10 h.", "r²SCAN+U single point (40 atoms, 96 k-points, spin-polarised): 23 min on 32 vCPUs (Intel Xeon).", "r²SCAN+U search for the lowest filling of the orbitals, 3 runs (spin-polarised, light settings): from 14 min to 25 min (both of those: 20 atoms, 2×2×2 k-mesh) on 4 vCPUs (Intel Xeon), summing to 58 min.", "r²SCAN+U relaxation, 12 runs (spin-polarised): from 3.2 min (20 atoms, 108 k-points, 2 steps) to 2.0 h (40 atoms, 32 k-points, 19 steps) on 16 vCPUs (Intel Xeon), summing to 7.4 h.", "r²SCAN+U relaxation, 4 runs (40 atoms, spin-polarised): from 41 min (32 k-points, 11 steps) to 2.2 h (32 k-points, 18 steps) on 32 vCPUs, summing to 5.1 h.", "r²SCAN+U relaxation, with its SCF unconverged, 4 runs (40 atoms, spin-polarised): from 7.6 min (32 k-points) to 60 min (96 k-points) on 16 vCPUs (Intel Xeon), summing to 1.9 h.", "r²SCAN+U single point with band energies, 3 runs (20 atoms, spin-polarised): from 5.5 min (48 k-points, bands at 18 k-points) to 40 min (5×5×5 k-mesh, bands at 232 k-points) on 16 vCPUs (Intel Xeon), summing to 72 min.", "r²SCAN+U+SOC single point with band energies (20 atoms, 48 k-points, bands at 18 k-points): 22 min on 16 vCPUs (Intel Xeon).", "r²SCAN+U+SOC single point with band energies (20 atoms, 48 k-points, with a search for the band edges over many further k-points): 35 min on 32 vCPUs (Intel Xeon).", "Together these used 534 vCPU-hours."]}}